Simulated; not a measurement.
{"formula": "LaPd2SnSb", "space_group": "P4/nmm", "property": "electric field gradients and quadrupole couplings", "method": {"name": "r²SCAN", "program": "our DFT code", "known_error": "In our tests on 74 crystals, 83 quadrupole couplings of various elements lay typically 10% from the measured ones, and within 25% four times in five, though small ones can be far off."}, "notes": ["The gradients are for atoms at rest. Vzz is the tensor's principal value of largest size. A coupling is the size of eQVzz/h, for the isotope's tabulated quadrupole moment Q (Stone, IAEA, INDC(NDS)-0833, 2021). A site's number counts its element's sites in the structure's order.", "Spin–orbit coupling is left out, which can move the gradients at and beside Sn and Sb. In our tests it moved some heavy elements' by next to nothing, and Bi's in Bi₂Se₃ by over half."], "caution": "Some of these results are doubtful; see the notes after them.", "structure": {"origin_choice": 2, "cell": {"a": 4.72, "c": 10.343}, "sites": [["La", "2c", 0.25, 0.25, 0.2455], ["Pd", "2a", 0.75, 0.25, 0], ["Pd", "2c", 0.25, 0.25, 0.6229], ["Sn", "2c", 0.25, 0.25, 0.8771], ["Sb", "2b", 0.75, 0.25, 0.5]], "relaxed_in": "r²SCAN", "starting_structure": "a calculated one from the Open Quantum Materials Database"}, "values": {"sites": {"La": {"Vzz_1e21_V_per_m2": -0.08, "asymmetry": 0.0, "isotope": "139La", "quadrupole_coupling_size_MHz": 0.414, "highest_NQR_line_MHz": 0.089}, "Pd1": {"Vzz_1e21_V_per_m2": -0.46, "asymmetry": 0.0, "isotope": "105Pd", "quadrupole_coupling_size_MHz": 7.36, "highest_NQR_line_MHz": 2.21}, "Pd2": {"Vzz_1e21_V_per_m2": null}, "Sn": {"Vzz_1e21_V_per_m2": 0.56, "asymmetry": 0.0}, "Sb": {"Vzz_1e21_V_per_m2": -18.9, "asymmetry": 0.0, "Vzz_axis": "along c", "isotope": "121Sb", "quadrupole_coupling_size_MHz": 248, "highest_NQR_line_MHz": 74.3}}}, "ground_state": {"method": "r²SCAN", "program": "our DFT code", "energy_above_hull_meV_per_atom": 91, "magnetic_order": "none"}, "notes_on_the_results": {"notes": ["In 10²¹ V/m², Vzz comes out as −0.4 (asymmetry 0.00) at Pd2. That isn't given as a value, since it changes much with the k-points.", "By Löwdin's projections, Sb's p orbital along the axis of Vzz holds 1.28 electrons, and the two across it 1.07 each on average. These counts move charge from anions to cations, so they compare only between sites with like neighbours, and to about 0.03 electron. In our tests such counts followed large changes of a gradient, but not always those of about 10%.", "The gradient at Pd1 is what is left of large parts that cancel. In our repeats of gradients over 0.3 × 10²¹ V/m² that passed our other checks, our DFT code's and VASP's sizes differed by over a quarter at 3 of 36 sites of Pd and 12 of 55 of Pt.", "At La, Pd1 and Sn, a coarser mesh of k-points may change the gradient by up to a quarter, or by 0.04 × 10²¹ V/m² where it is small."]}, "run_times": {"this_property": ["Our DFT code, r²SCAN single point with electric field gradients (10 atoms, 1,690 k-points): 10 s on 16 vCPUs (AMD EPYC).", "Our DFT code, r²SCAN single point with electric field gradients (10 atoms, 784 k-points): 55 s on 4 vCPUs (Intel Xeon).", "Our DFT code, r²SCAN single point (10 atoms, 384 k-points): 49 s on 4 vCPUs (Intel Xeon).", "Together these used 9.6 vCPU-minutes."]}}